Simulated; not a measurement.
{"step": "PtCl2(CO)2* → PtCl2(CO)* + CO*", "covered_by": "Si*, 25 in the cell, or 15.8 a nm²", "face": "PtSi(011)", "about": "Part of a network of reactions for the thermal atomic layer deposition of PtSi on itself. The slab was cut from the crystal at rev-vdW-DF2's lattice (a = 5.657, b = 3.626, c = 5.967 Å), and is 8.2 Å thick, with its lowest 50% of atoms held and Si outermost. In rev-vdW-DF2 it had the lowest surface energy of 37 endings of 9 low-index faces that aren't polar, each in its smallest cell, at chemical potentials midway between those of the film's equilibria with its two neighbouring solids. In rev-vdW-DF2's tests of this slab with Cl, CO and an adatom, a finer k-mesh than the energies' moved an energy of adsorption by up to 0.02 eV (1.4%), and more held layers by 0.11 eV (9.7%), where the percentages are of those energies' mean size.", "method": "Plane-wave PAW DFT in our DFT code. rev-vdW-DF2 made the structures and vibrations, from starts that learned potentials proposed, and r²SCAN+rVV10, optB88-vdW and RPBE are single points on those structures. optB88-vdW is close kin to rev-vdW-DF2, so their agreement shows little. RPBE has no dispersion, so it binds large fragments too weakly, to the slab and to each other. A star marks what is adsorbed. Energies are electronic, with no zero-point energy unless they say so. PET-MAD ran with D3 dispersion. The slab is Pt48Si48, with its lowest 48 atoms held, in a cell of 1.58 nm² by 30 Å, with a dipole correction. Its k-mesh is 2×2 shifted for structures and 2×2 shifted for energies, which are extrapolated from a Gaussian smearing of 0.2 eV. Each energy had a search for lower electronic states. rev-vdW-DF2's also tested for a magnet, and the other methods have spin only where it found one. In a bond or a structure the slab's atoms are marked (s) and the layer's (l), and z is from the slab's highest atom under the layer alone. Atoms count as bonded within 1.22 times the sum of their covalent radii plus 0.1 Å, and hollows of different stacking aren't told apart. Wavenumbers are with the slab held still, so by the reduced mass the stretch of a bond to one of its atoms is too low, by up to about half where that atom is much the lighter. The layer is held still too, so the stretch of a heavy atom's bond to one of its light atoms can be several times too low. The layer serves as the surface. Its atoms stay near their places in the lowest arrangement found in which all touch the slab, and none of the slab's moves by over about 1.8 Å. Each energy is taken against that layer alone. Whatever the equation names is added to the whole layer. Whether such a layer would form, or last at a process's temperature, isn't tested here. Each reactant and product is at its lowest found, in a cell of its own with the whole layer.", "the_layer_alone_in_rev-vdW-DF2": {"copies_by_their_bonds": {"Si to 1 Pt and 1 Si": 13, "Si to 1 Si": 7, "Si to 1 Pt and 2 Si": 2, "Si to 2 Pt and 1 Si": 2, "no bond to the slab": 1}, "contacts_of_bonding_length_between_copies": {"Si–Si": 39}, "it_rebuilds_the_face": "It moves atoms of the slab by up to about 0.8 Å."}, "search": "The learned potential PET-MAD began 18 scans and 40 guesses with the bonds half made, and refined the lowest. DFT tried 1 of its lowest paths, and a lower one may exist. Moves between sites are taken to be faster than the step.", "known_errors": ["Against 15 barriers of small molecules on Ru, Rh, Ir and NiAl, derived from measurements (three are those of functionals that match molecular beams, one of them RPBE), the mean absolute error was 0.41 eV (46% of the mean size) in rev-vdW-DF2, 0.50 (55%) in r²SCAN+rVV10, 0.35 (39%) in optB88-vdW and 0.16 (18%) in RPBE. On average rev-vdW-DF2 put the 7 from the gas 0.56 eV (77%) too low, the 5 splittings on the surface 0.29 eV (31%) too low and the 3 recombinations 0.28 eV (22%) too high. In rev-vdW-DF2, 29 differences between them of over 0.2 eV (0.87 on average) were 58% off, and 86% had the right sign. So rev-vdW-DF2 missed our pass mark (0.2 eV and 25%, with differences under 50% off and 85% right in sign). RPBE met it. Trends between faces are barely tested. No measured case had a halogen, a precursor or a large ligand, or was on Mo or a silicide.", "In all 26 whole reactions that were checked against tabulated enthalpies (of metal halides, carbonyls and RuO₄), all four methods put the way from the gaseous precursor to the film too far uphill, by a mean 1.6 to 1.9 eV a molecule (47% to 57% of the mean size). Their spread doesn't show this error, and how it's shared among the steps is unknown.", "That check is of clean faces. Among spectators only two values were checked, water's binding among O on Ru and CO's barrier to burning among O on Rh (with 0.44 of a layer, against the measured 0.5), and the mean absolute error was 0.18 eV (20% of the mean size) in rev-vdW-DF2, 0.33 (37%) in r²SCAN+rVV10, 0.18 (21%) in optB88-vdW and 0.27 (30%) in RPBE. These are too few for a pass.", "A lower arrangement may exist. A fragment that is no step's reactant has seldom had such a start.", "Of 161 random states and tops on covered faces, a search twice as long from another seed found one lower by over 0.1 eV for 29 (18%), by 1.12 eV at most, and only a higher one for 25. It found one for 1 of the 2 that had none.", "In 14 random cases with no spin in the narrower cells, VASP's r²SCAN+rVV10 gave the saddles' heights over their two ends within 0.008 eV of this program's on average (1.0% of their mean size), and 0.04 eV at worst."], "outcome": "On the lowest proposed path DFT couldn't converge this step's saddle, so the barrier is only an estimate, which may be too high or too low. The top is no stationary point: DFT relaxed it with its reacting coordinates held where PET-MAD's path was highest, and with springs on any other bond within the adsorbate that was about to part. ", "in_rev-vdW-DF2": {"apart": {"PtCl2(CO)2*": "Pt to 2 Si; C to 1 Si (×2); Cl to 1 Si (×2)", "CO*": "C to 3 Si; O to 1 Si"}, "at_the_top": {"bonds_to_the_slab_Å": {"Pt1–Si(l)": [2.41], "C4–Si(l)": [1.93], "Cl6–Si(l)": [2.34]}, "own_bonds_Å": {"Pt1–C2": 1.98, "C2–O3": 1.14, "Pt1–C4": 2.5, "C4–O5": 1.17, "Pt1–Cl6": 2.4, "Pt1–Cl7": 2.35}, "bader_charge_e": -1.33, "bader_charges_e": {"Pt1": 0.14, "C2": 1.07, "O3": -1.08, "C4": 0.55, "O5": -1.06, "Cl6": -0.52, "Cl7": -0.44}, "work_function_eV": {"the_layer_alone": 4.58, "with_it": 4.63}, "wavenumbers_cm-1": "70i 39 42 45 52 60 63 92 105 122 193 223 243 299 322 325 348 365 393 1856 2060"}}, "notes": ["The clean face's top is no saddle.", "Where a top lies below the reactants or the products, the barrier is only the rise to the higher of those."], "doubts": ["Some of these results are doubtful; see the notes after them."], "notes_on_the_results": {"doubts": ["In rev-vdW-DF2 3 of 5 starts of PtCl2(CO)2* didn't stay as they were. The lowest of those became Pt(CO)2* + 2 Cl*, 1.56 eV below the given state, which may be short-lived.", "PtCl2(CO)2* on the clean face has a pose 0.34 eV lower in rev-vdW-DF2 that counts as broken, though its Pt–Cl distance is only 2.81 Å, so its energy depends on where a bond is taken to end.", "In rev-vdW-DF2 4 of 5 starts of PtCl2(CO)2* on the clean face didn't stay as they were. The lowest of those became Pt(CO)2* + 2 Cl*, 2.18 eV below the given state, which may be short-lived.", "On PET-MAD 97 of 112 starts of PtCl2(CO)2* on the clean face broke up, so it may split as it lands. Its state is only the lowest that stayed whole.", "CO* moves distant atoms of the slab or the layer by up to 0.66 Å, so its energy may include a change of the face itself."]}, "run_times": ["a search for a fragment's layers with the learned potential PET-MAD (124 atoms): 2,722 s on 16 vCPUs (AMD EPYC).", "anneals by molecular dynamics, and relaxations with a learned potential, and not DFT (121 atoms): 119 s on one shared H100.", "relaxations with a learned potential, and not DFT (121 atoms): 1 s on one shared H100.", "rev-vdW-DF2 relaxation of a slab in our DFT code, 5 runs (121 atoms): 138 to 558 s each on 16 vCPUs (AMD EPYC, Intel Xeon).", "rev-vdW-DF2 single point on a slab in our DFT code, with a search for lower electronic states, 4 runs (121 to 128 atoms): 53 to 1,203 s each on 16 vCPUs (AMD EPYC, Intel Xeon).", "a search for a fragment's poses with the learned potential PET-MAD (128 atoms): 1,804 s on 16 vCPUs (AMD EPYC).", "a search for a step's saddles with the learned potential PET-MAD (128 atoms): 3,331 s on 16 vCPUs (Intel Xeon).", "rev-vdW-DF2 search for a saddle and its ends in our DFT code, with the learned potential PET-MAD choosing the steps (128 atoms): 2,718 s on 16 vCPUs (AMD EPYC).", "r²SCAN+rVV10 single point on a slab in our DFT code, with a search for lower electronic states, 2 runs (121 to 128 atoms): 290 to 326 s each on 16 vCPUs (AMD EPYC, Intel Xeon).", "optB88-vdW single point on a slab in our DFT code, with a search for lower electronic states, 2 runs (121 to 128 atoms): 74 to 96 s each on 16 vCPUs (AMD EPYC, Intel Xeon).", "RPBE single point on a slab in our DFT code, with a search for lower electronic states, 2 runs (121 to 128 atoms): 45 to 65 s each on 16 vCPUs (AMD EPYC).", "rev-vdW-DF2 force constants of an adsorbate by finite differences in our DFT code, 2 runs (128 atoms): 1,537 to 2,187 s each on 16 vCPUs (Intel Xeon)."]}